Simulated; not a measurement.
{"formula": "Y2Pd3GaGe4", "space_group": "P-4m2", "property": "orbital make-up of the electronic states", "method": {"name": "r²SCAN, with Löwdin's projections of the states", "program": "our DFT code", "known_error": "In our tests on 61 crystals, our DFT code and VASP agreed within 0.05 eV on a centre and 1 point on a share nine times in ten, but another choice of orbitals often changes a share by 10 to 60% of itself, and typically moves a centre by 0.1 eV, or by 0.3 for an early metal's d and 0.7 for a metal's p."}, "notes": ["Our DFT code projects the states on free atoms' orbitals, made orthogonal by Löwdin's method, and our own script averages over energy, so counts and shares are approximate.", "A shell's centre is the mean energy of the middle 80% of its filled states, over all its element's atoms, and its marks are the means around their 10% and 90% points. Its count includes its share of the bonds, so a formally empty shell has one too.", "Energies are from the Fermi level, and states are counted down to −12 eV, or −17 for Y 4d, Ga 4s, Ga 4p, Ge 4s and Ge 4p. A shell may have gaps between its marks, so its centre is a mean and needn't be a level. Weight in a distant band can pull a mark far out, and the centre too.", "Densities of states are of both spins, and are converged to about 5%, except beside narrow peaks and in dips. Those at the Fermi level are averaged over about 0.1 eV, so beside a steep edge they take in its tail.", "The rest of the states lies in shells that aren't named, such as most elements' outer s, or in no orbital, as between the atoms. Most metals' empty p shells aren't projected on, so their neighbours' counts and shares take in part of that weight.", "The d shell of Y is wide enough to take in part of the neighbours' states, so its weight in the filled states and at the Fermi level can be too high."], "values": {"filled_shells": {"Y 4d": {"electrons_per_atom": 2.0, "centre_eV": -2.75, "lower_mark_eV": -7.8, "upper_mark_eV": -0.5}, "Pd 4d": {"electrons_per_atom": 9.2, "centre_eV": -3.9, "lower_mark_eV": -5.5, "upper_mark_eV": -2.1}, "Ga 4s": {"electrons_per_atom": 1.0, "centre_eV": -7.69, "lower_mark_eV": -11.2, "upper_mark_eV": -2.6}, "Ga 4p": {"electrons_per_atom": 2.2, "centre_eV": -4.65, "lower_mark_eV": -10.0, "upper_mark_eV": -1.2}, "Ge 4s": {"electrons_per_atom": 1.3, "centre_eV": -9.15, "lower_mark_eV": -11.4, "upper_mark_eV": -3.0}, "Ge 4p": {"electrons_per_atom": 2.9, "centre_eV": -3.66, "lower_mark_eV": -7.3, "upper_mark_eV": -0.8}}, "states_at_the_fermi_level_per_eV_per_atom": 0.23, "mean_states_per_eV_per_atom_in_ranges_from_the_fermi_level": {"−1.5 to 0 eV": 0.42, "−0.3 to 0 eV": 0.23, "0 to 0.3 eV": 0.27, "0 to 1.5 eV": 0.31}, "shares_at_the_fermi_level_percent": {"Ge 4p": 36, "Y 4d": 27, "Pd 4d": 19, "Ge 4s": 6, "Ga 4p": 4, "the rest": 7}, "states_at_the_fermi_level_per_eV_per_atom_of_its_element": {"Y 4d": 0.32, "Pd 4d": 0.15, "Ga 4s": 0.009, "Ga 4p": 0.099, "Ge 4s": 0.034, "Ge 4p": 0.21}}, "structure": {"cell": {"a": 4.046, "c": 11.169}, "sites": [["Y", "2g", 0, 0.5, 0.2459], ["Pd", "1a", 0, 0, 0], ["Pd", "2g", 0, 0.5, 0.6404], ["Ga", "1b", 0.5, 0.5, 0], ["Ge", "1c", 0.5, 0.5, 0.5], ["Ge", "1d", 0, 0, 0.5], ["Ge", "2g", 0, 0.5, 0.8573]], "relaxed_in": "r²SCAN", "starting_structure": "a calculated one from the Alexandria database"}, "ground_state": {"method": "r²SCAN", "program": "our DFT code", "energy_above_hull_meV_per_atom": 41, "magnetic_order": "none"}, "notes_on_the_results": {"notes": ["Within 1.5 eV of the Fermi level the density of states, per eV and atom and averaged over about 0.1 eV, is highest (0.54) at the lower end of that range. Within 1.5 eV of the Fermi level it is lowest (0.23) at −0.15 eV."]}, "run_times": {"this_property": ["Our DFT code, r²SCAN single point with density of states (10 atoms, 324 k-points, 1,536-point k-mesh for the density of states): 31 s on 16 vCPUs (AMD EPYC)."]}}